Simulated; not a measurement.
{"material": "amorphous Ta₅₃W₂₄Si₂₃ oxide", "family": "optical oxide films and glasses", "design": {"base": "Ta", "second": "W", "second_percent": 24, "third": "Si", "third_percent": 23, "fourth": null, "fourth_percent": 0}, "nominal_atomic_percent": {"O": 71.47, "Si": 6.56, "Ta": 15.12, "W": 6.85}, "method": "One cell of this glass, which learned potentials quenched from the melt and DFT then relaxed. One cell's values scatter about the glass's. Springs kept the hot anions from pairing. So fast a quench leaves more disorder than a real glass has, and the composition may really crystallise or unmix. VASP then calculated the cells in r²SCAN+rVV10 at one k-point, without spin. A cell counts as relaxed if no force is over 0.15 eV/Å. A learned potential proposes how the ions follow a strain or a field, and directions in which it slides are pinned. That can leave one cell's modulus a fifth too high. The moduli are Voigt's averages, an upper bound. Neighbours are counted within 1.32 times the cation's usual distance to its three nearest anions, and their means are over the cations. The mean bond length averages each kind of bond's median. The formation energy is from the elements' crystals and molecules, whose runs had their own cutoff and k-meshes, with no correction. The electrons' responses are plain r²SCAN's. The spectrum is of independent electrons on a finer mesh, with the empty bands raised by HSE06's shift. Tauc's line is fitted where α is 30,000 to 200,000 per cm, and no gap is given where it ends well below the cells' lowest transitions. The index is at 633 nm, from ε∞ in a finite field, with that spectrum's dispersion.", "check_against_measurements": {"summary": "Against measurements on dense films and bulk glasses of oxides and oxynitrides, this method's mean error, and its root-mean-square error in a change, were: density 1% low and 5% (45 cases); Young's modulus 18% low and 21% (29 cases); index 1% high and 3% (34 cases); dielectric constant κ 3% low and 37% (76 cases); Tauc gap 13% low and 23% (31 cases, and 1 with no value). Over amorphous materials of all sorts, they were 1% high and 2% for 50 bond lengths, and 1% high and 13% for 53 coordination numbers. No formation energy or thermal conductivity was compared.", "properties": {"density": {"bar": "met", "least_change_taken_as_resolved": "12%"}, "Young's modulus": {"bar": "missed, with an error in a change of 21% (23% among films), against a bar of 11% and 64% for predicting no change", "least_change_taken_as_resolved": "26%"}, "refractive index": {"bar": "missed, with an error in a change of 4.1% among films, against a bar of 3.5% and 19% for predicting no change", "least_change_taken_as_resolved": "7%"}, "dielectric constant κ": {"bar": "missed, with an error in a change of 37% (45% among films), against a bar of 15% and 90% for predicting no change", "least_change_taken_as_resolved": "57%"}, "Tauc gap": {"bar": "missed, with an error in a change of 23%, against a bar of 9% and 39% for predicting no change", "least_change_taken_as_resolved": "26%"}, "mean bond length": {"bar": "missed, with an error in a change of 2.7% among films, against a bar of 2% and 22% for predicting no change", "least_change_taken_as_resolved": "4%"}, "mean coordination number": {"bar": "missed, with an error in a change of 13% (15% among films), against a bar of 10% and 69% for predicting no change", "least_change_taken_as_resolved": "17%"}}}, "atoms_in_the_cell": {"O": 73, "Si": 6, "Ta": 16, "W": 7}, "density_g_per_cm3": 5.286, "youngs_modulus_gpa": 50.431, "mean_coordination": 5.034, "mean_bond_length_angstrom": 1.868, "formation_energy_ev_per_atom": -2.752, "bulk_modulus_gpa": 36.946, "shear_modulus_gpa": 19.816, "failures": [], "structure_from_the_learned_potential": {"cubic_cell_side_angstrom": 12.021, "positions_angstrom": {"O": [[2.659, 2.797, 10.598], [1.122, 8.812, 6.69], [4.851, 1.928, 0.947], [2.243, 10.774, 2.74], [7.274, 6.322, 7.808], [4.964, 4.063, 9.841], [10.208, 5.729, 9.711], [10.451, 10.629, 5.73], [6.326, 11.398, 11.206], [9.437, 10.217, 0.776], [0.213, 1.585, 9.619], [4.976, 6.65, 1.514], [9.464, 7.901, 2.667], [6.551, 8.656, 0.966], [8.967, 7.965, 9.521], [2.161, 5.79, 5.648], [0.571, 3.584, 4.774], [9.062, 3.935, 11.59], [10.929, 3.057, 1.519], [6.977, 11.277, 5.741], [11.825, 6.625, 4.365], [3.701, 4.279, 0.448], [11.531, 10.839, 3.166], [3.601, 7.592, 7.137], [0.332, 2.288, 7.24], [5.613, 3.957, 2.61], [10.471, 5.939, 0.625], [4.753, 1.195, 10.358], [9.236, 7.997, 6.695], [2.058, 9.561, 0.458], [1.763, 6.249, 8.594], [0.817, 11.686, 7.123], [12.004, 11.169, 0.501], [11.468, 11.112, 9.55], [3.734, 10.761, 10.668], [8.168, 3.418, 1.963], [0.47, 4.215, 9.396], [11.787, 7.786, 8.75], [7.563, 0.965, 0.902], [4.195, 8.403, 11.69], [2.602, 3.872, 7.75], [2.823, 8.447, 4.507], [2.913, 5.053, 3.295], [7.511, 4.463, 9.558], [4.686, 0.325, 6.407], [1.952, 8.875, 10.074], [9.003, 0.179, 3.927], [10.118, 0.678, 7.661], [7.879, 1.927, 10.156], [0.549, 5.488, 2.314], [3.472, 10.359, 7.518], [5.564, 11.294, 8.75], [11.206, 8.931, 10.984], [4.837, 9.599, 5.509], [0.258, 6.801, 10.946], [7.636, 10.125, 2.948], [8.793, 7.731, 0.057], [11.43, 5.442, 7.149], [11.584, 1.219, 4.933], [6.648, 1.397, 3.389], [8.814, 10.866, 10.323], [2.147, 1.563, 5.496], [4.869, 5.3, 7.486], [5.598, 6.726, 9.927], [2.579, 10.828, 5.258], [9.905, 0.648, 11.653], [6.845, 9.247, 7.624], [6.481, 3.359, 11.803], [4.302, 9.003, 2.271], [0.046, 8.337, 1.983], [2.662, 1.178, 8.296], [5.168, 11.281, 3.536], [9.879, 5.217, 2.924]], "Si": [[7.764, 3.444, 10.781], [0.666, 2.203, 5.66], [0.486, 8.216, 10.146], [5.05, 11.615, 10.237], [3.021, 9.414, 11.203], [5.019, 8.221, 1.055]], "Ta": [[1.129, 5.237, 4.109], [8.001, 0.35, 11.174], [1.684, 2.718, 8.999], [7.011, 11.603, 3.914], [2.959, 5.699, 7.308], [5.556, 10.649, 6.938], [4.255, 5.012, 2.01], [10.533, 10.962, 11.246], [6.539, 2.334, 1.774], [10.209, 7.112, 11.025], [4.453, 2.815, 11.266], [8.37, 8.936, 1.543], [11.082, 6.753, 2.618], [0.785, 10.07, 1.762], [2.834, 0.196, 6.669], [3.714, 10.051, 3.733]], "W": [[11.856, 5.805, 8.749], [8.096, 7.943, 7.946], [2.758, 8.988, 6.309], [9.704, 4.21, 1.364], [11.688, 0.429, 8.284], [5.963, 5.376, 8.968], [10.648, 11.725, 4.457]]}}, "structure_relaxed_by_dft": {"cubic_cell_side_angstrom": 12.013, "positions_angstrom": {"O": [[2.651, 2.774, 10.604], [1.121, 8.802, 6.708], [4.85, 1.905, 0.956], [2.222, 10.784, 2.739], [7.287, 6.303, 7.795], [4.957, 4.078, 9.863], [10.205, 5.709, 9.71], [10.456, 10.613, 5.721], [6.315, 11.365, 11.198], [9.428, 10.219, 0.756], [0.204, 1.58, 9.615], [4.944, 6.658, 1.493], [9.447, 7.897, 2.661], [6.536, 8.656, 0.96], [8.96, 7.96, 9.529], [2.16, 5.816, 5.652], [0.573, 3.595, 4.798], [9.072, 3.933, 11.585], [10.963, 3.041, 1.517], [6.991, 11.248, 5.739], [11.822, 6.648, 4.363], [3.693, 4.254, 0.467], [11.503, 10.836, 3.143], [3.615, 7.594, 7.171], [0.337, 2.269, 7.239], [5.621, 3.952, 2.582], [10.476, 5.944, 0.632], [4.767, 1.206, 10.345], [9.234, 8.014, 6.702], [2.059, 9.572, 0.443], [1.755, 6.265, 8.593], [0.833, 11.651, 7.095], [11.997, 11.188, 0.482], [11.492, 11.089, 9.534], [3.717, 10.778, 10.643], [8.189, 3.396, 1.973], [0.468, 4.216, 9.41], [11.742, 7.778, 8.76], [7.552, 0.936, 0.913], [4.196, 8.415, 11.657], [2.579, 3.88, 7.753], [2.82, 8.431, 4.506], [2.906, 5.034, 3.311], [7.512, 4.464, 9.562], [4.685, 0.316, 6.386], [1.948, 8.872, 10.052], [8.988, 0.192, 3.932], [10.112, 0.646, 7.655], [7.875, 1.917, 10.146], [0.554, 5.505, 2.313], [3.47, 10.355, 7.516], [5.563, 11.3, 8.735], [11.2, 8.927, 10.998], [4.825, 9.571, 5.517], [0.265, 6.795, 10.937], [7.63, 10.128, 2.934], [8.774, 7.71, 0.057], [11.438, 5.41, 7.135], [11.581, 1.216, 4.929], [6.634, 1.406, 3.408], [8.815, 10.855, 10.292], [2.151, 1.559, 5.489], [4.868, 5.288, 7.483], [5.596, 6.733, 9.913], [2.582, 10.81, 5.257], [9.888, 0.656, 11.638], [6.816, 9.223, 7.644], [6.492, 3.346, 11.807], [4.274, 9.015, 2.25], [0.045, 8.345, 1.963], [2.659, 1.174, 8.301], [5.155, 11.264, 3.549], [9.896, 5.209, 2.922]], "Si": [[7.773, 3.436, 10.777], [0.669, 2.204, 5.649], [0.482, 8.216, 10.143], [5.047, 11.616, 10.227], [3.017, 9.424, 11.177], [5.0, 8.227, 1.042]], "Ta": [[1.132, 5.247, 4.113], [7.988, 0.341, 11.167], [1.674, 2.72, 9.006], [7.007, 11.599, 3.912], [2.959, 5.706, 7.311], [5.559, 10.638, 6.931], [4.247, 5.017, 2.02], [10.529, 10.96, 11.219], [6.538, 2.332, 1.778], [10.2, 7.104, 11.02], [4.448, 2.816, 11.276], [8.357, 8.934, 1.529], [11.076, 6.77, 2.616], [0.778, 10.082, 1.743], [2.834, 0.201, 6.674], [3.692, 10.051, 3.73]], "W": [[11.847, 5.802, 8.742], [8.087, 7.933, 7.952], [2.765, 8.976, 6.312], [9.724, 4.193, 1.372], [11.698, 0.419, 8.262], [5.964, 5.368, 8.962], [10.638, 11.718, 4.448]]}}, "run_times": ["melt and quench on the learned potential PET-MAD-S 1.6 (with VASP's single points, to correct its pressure), 6 runs (98 to 102 atoms): 7,112 to 13,125 s each on 4 vCPUs (AMD EPYC, Intel Xeon).", "r²SCAN+rVV10 relaxation in VASP, 6 runs (98 to 102 atoms): 431 to 3,355 s each on 16 vCPUs (AMD EPYC, Intel Xeon).", "r²SCAN response to a field in VASP, 4 runs (98 to 102 atoms): 2,924 to 4,131 s each on 16 vCPUs (AMD EPYC).", "r²SCAN+rVV10 force constants in VASP, 4 runs (98 to 102 atoms): 646 to 1,448 s each on 16 vCPUs (AMD EPYC, Intel Xeon).", "r²SCAN+rVV10 elastic constants in VASP, 6 runs (98 to 102 atoms): 1,119 to 1,983 s each on 16 vCPUs (AMD EPYC, Intel Xeon).", "HSE06 levels in VASP, 4 runs (98 to 102 atoms): 333 to 467 s each on 16 vCPUs (AMD EPYC, Intel Xeon).", "r²SCAN optical spectrum in VASP, 4 runs (98 to 102 atoms): 645 to 1,363 s each on 16 vCPUs (AMD EPYC, Intel Xeon).", "r²SCAN response to a field in VASP (again, by damped steps, as the Born charges had missed their sum rule), 2 runs (98 to 101 atoms): 4,200 to 6,031 s each on 16 vCPUs (AMD EPYC)."]}